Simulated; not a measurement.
{"series": "A film of tetragonal (P4mm) BaTiO₃ (001), 17 cation planes thick, at the polar bulk's lattice, between Ir(001) electrodes", "what_changes": "the film's endings", "about": "These values are gathered from the members' own records, and the series may have further members that aren't given here. A pair of members is compared in the methods that have both. The methods disagree on it if two put it in opposite orders, each by more than any stated margin, and it's otherwise too close to tell if one is within that margin. Signs are counted likewise. A percentage is null where the mean size is within the margin. Agreement between methods doesn't show that they're right.", "quantities": [{"quantity": "the electron barrier with the polarisation pointing away from the electrode, where HSE06 was also run in the whole stack, in eV", "methods_and_checks": ["Each is a shorted, periodic stack at 0 K, relaxed in r²SCAN+rVV10 in VASP from one domain, with interfaces that the learned potential PET-MAD proposed. The other methods are single points on that structure. The electrodes are strained onto the film, by amounts and in cells that can differ between members. An alloy is one ordered arrangement. A stack with an electrode of pure Fe, Co or Ni has collinear spin, and any other has no spin, even if it's magnetic. A barrier is the distance from the Fermi level to the film's band edge, extrapolated to its outermost cations along the straight line of the electrostatic potential at its middle's atoms, whose slope is the field. In a polar (001) fluorite that line is fitted with a tail from each face, which falls to 31% a plane, so its field is the one that the middle would have without the faces' distortions. The values with HSE06's edges are r²SCAN+rVV10's, moved by HSE06's shift of the edge in the film's bulk, so for one bulk their changes are r²SCAN+rVV10's own. These ideal interfaces miss our marks against measured ones, which are rough, oxidised and full of defects. Our 52 barriers with HSE06's edges are a mean of 0.6 eV (28%) off, counting three that we couldn't calculate as wholly wrong, and their changes between electrodes 0.47 eV (94%), with 71% of signs right. In GaN the Fermi level always came out too near the valence band, by up to 1.2 eV. In our own tests, HSE06 in the whole stack differed from its edges alone by a mean of 0.15 eV, and by up to 0.7 (25%). An electrode twice as thick moved two stacks' barriers by up to 0.07 eV (3%), and Quantum ESPRESSO matched VASP's PBEsol barriers to a mean of 0.01 eV (under 1%). Faces of nearly the same energy can have very different barriers, and the search can miss a lower one. Between HfO₂, Hf₀.₅Zr₀.₅O₂ and ZrO₂ on one electrode, beyond the usual shift between those films, 30% of the barriers differed by over 0.25 eV (14% of their mean), and the worst by 2.5 eV, which can reverse the change on switching. So such a difference may come from the face that was found, and not from the film or electrode."], "members": [{"member": "ending in BaO", "note": "It has doubts on the k-mesh. ", "HSE06's edges on r²SCAN+rVV10's line-up": 0.1, "HSE06 in the whole stack": 0.08}, {"member": "ending in TiO₂", "note": "It has doubts on the k-mesh. ", "HSE06's edges on r²SCAN+rVV10's line-up": 0.75, "HSE06 in the whole stack": 0.7}], "agreement": {"HSE06 in the whole stack against HSE06's edges on r²SCAN+rVV10's line-up": {"on_each_member's_sign": {"agree": 2, "disagree": 0}, "on_each_pair's_order": {"agree": 1, "disagree": 0}, "mean_difference": -0.035, "mean_absolute_difference_as_percent_of_the_mean_size": 8.2, "mean_absolute_difference_in_changes_between_members_as_percent_of_their_mean_size": 4.6}}}, {"quantity": "the electron barrier with the polarisation pointing towards the electrode, where HSE06 was also run in the whole stack, in eV", "methods_and_checks": ["Each is a shorted, periodic stack at 0 K, relaxed in r²SCAN+rVV10 in VASP from one domain, with interfaces that the learned potential PET-MAD proposed. The other methods are single points on that structure. The electrodes are strained onto the film, by amounts and in cells that can differ between members. An alloy is one ordered arrangement. A stack with an electrode of pure Fe, Co or Ni has collinear spin, and any other has no spin, even if it's magnetic. A barrier is the distance from the Fermi level to the film's band edge, extrapolated to its outermost cations along the straight line of the electrostatic potential at its middle's atoms, whose slope is the field. In a polar (001) fluorite that line is fitted with a tail from each face, which falls to 31% a plane, so its field is the one that the middle would have without the faces' distortions. The values with HSE06's edges are r²SCAN+rVV10's, moved by HSE06's shift of the edge in the film's bulk, so for one bulk their changes are r²SCAN+rVV10's own. These ideal interfaces miss our marks against measured ones, which are rough, oxidised and full of defects. Our 52 barriers with HSE06's edges are a mean of 0.6 eV (28%) off, counting three that we couldn't calculate as wholly wrong, and their changes between electrodes 0.47 eV (94%), with 71% of signs right. In GaN the Fermi level always came out too near the valence band, by up to 1.2 eV. In our own tests, HSE06 in the whole stack differed from its edges alone by a mean of 0.15 eV, and by up to 0.7 (25%). An electrode twice as thick moved two stacks' barriers by up to 0.07 eV (3%), and Quantum ESPRESSO matched VASP's PBEsol barriers to a mean of 0.01 eV (under 1%). Faces of nearly the same energy can have very different barriers, and the search can miss a lower one. Between HfO₂, Hf₀.₅Zr₀.₅O₂ and ZrO₂ on one electrode, beyond the usual shift between those films, 30% of the barriers differed by over 0.25 eV (14% of their mean), and the worst by 2.5 eV, which can reverse the change on switching. So such a difference may come from the face that was found, and not from the film or electrode."]}, {"quantity": "the electron barrier at the top electrode, with the polarisation pointing towards it, with HSE06's band edges, in eV", "methods_and_checks": ["Each is a shorted, periodic stack at 0 K, relaxed in r²SCAN+rVV10 in VASP from one domain, with interfaces that the learned potential PET-MAD proposed. The other methods are single points on that structure. The electrodes are strained onto the film, by amounts and in cells that can differ between members. An alloy is one ordered arrangement. A stack with an electrode of pure Fe, Co or Ni has collinear spin, and any other has no spin, even if it's magnetic. A barrier is the distance from the Fermi level to the film's band edge, extrapolated to its outermost cations along the straight line of the electrostatic potential at its middle's atoms, whose slope is the field. In a polar (001) fluorite that line is fitted with a tail from each face, which falls to 31% a plane, so its field is the one that the middle would have without the faces' distortions. The values with HSE06's edges are r²SCAN+rVV10's, moved by HSE06's shift of the edge in the film's bulk, so for one bulk their changes are r²SCAN+rVV10's own. These ideal interfaces miss our marks against measured ones, which are rough, oxidised and full of defects. Our 52 barriers with HSE06's edges are a mean of 0.6 eV (28%) off, counting three that we couldn't calculate as wholly wrong, and their changes between electrodes 0.47 eV (94%), with 71% of signs right. In GaN the Fermi level always came out too near the valence band, by up to 1.2 eV. In our own tests, HSE06 in the whole stack differed from its edges alone by a mean of 0.15 eV, and by up to 0.7 (25%). An electrode twice as thick moved two stacks' barriers by up to 0.07 eV (3%), and Quantum ESPRESSO matched VASP's PBEsol barriers to a mean of 0.01 eV (under 1%). Faces of nearly the same energy can have very different barriers, and the search can miss a lower one. Between HfO₂, Hf₀.₅Zr₀.₅O₂ and ZrO₂ on one electrode, beyond the usual shift between those films, 30% of the barriers differed by over 0.25 eV (14% of their mean), and the worst by 2.5 eV, which can reverse the change on switching. So such a difference may come from the face that was found, and not from the film or electrode."]}, {"quantity": "the electron barrier at the top electrode, with the polarisation pointing towards it, in eV", "methods_and_checks": ["Each is a shorted, periodic stack at 0 K, relaxed in r²SCAN+rVV10 in VASP from one domain, with interfaces that the learned potential PET-MAD proposed. The other methods are single points on that structure. The electrodes are strained onto the film, by amounts and in cells that can differ between members. An alloy is one ordered arrangement. A stack with an electrode of pure Fe, Co or Ni has collinear spin, and any other has no spin, even if it's magnetic. A barrier is the distance from the Fermi level to the film's band edge, extrapolated to its outermost cations along the straight line of the electrostatic potential at its middle's atoms, whose slope is the field. In a polar (001) fluorite that line is fitted with a tail from each face, which falls to 31% a plane, so its field is the one that the middle would have without the faces' distortions. These ideal interfaces miss our marks against measured ones, which are rough, oxidised and full of defects. Our 52 barriers with HSE06's edges are a mean of 0.6 eV (28%) off, counting three that we couldn't calculate as wholly wrong, and their changes between electrodes 0.47 eV (94%), with 71% of signs right. In GaN the Fermi level always came out too near the valence band, by up to 1.2 eV. In our own tests, HSE06 in the whole stack differed from its edges alone by a mean of 0.15 eV, and by up to 0.7 (25%). An electrode twice as thick moved two stacks' barriers by up to 0.07 eV (3%), and Quantum ESPRESSO matched VASP's PBEsol barriers to a mean of 0.01 eV (under 1%). Faces of nearly the same energy can have very different barriers, and the search can miss a lower one. Between HfO₂, Hf₀.₅Zr₀.₅O₂ and ZrO₂ on one electrode, beyond the usual shift between those films, 30% of the barriers differed by over 0.25 eV (14% of their mean), and the worst by 2.5 eV, which can reverse the change on switching. So such a difference may come from the face that was found, and not from the film or electrode."], "members": [{"member": "ending in BaO", "note": "It has doubts on the k-mesh. ", "r²SCAN+rVV10": 0.8, "PBEsol": 0.6, "LDA": 0.5, "RPBE": 0.64, "TASK": 0.97}, {"member": "ending in TiO₂", "note": "It has doubts on the k-mesh. ", "r²SCAN+rVV10": -0.32, "PBEsol": -0.32, "LDA": -0.32, "RPBE": -0.31, "TASK": -0.32}], "agreement": {"all methods": {"on_each_member's_sign": {"agree": 2, "disagree": 0}, "on_each_pair's_order": {"agree": 1, "disagree": 0}}, "PBEsol against r²SCAN+rVV10": {"on_each_member's_sign": {"agree": 2, "disagree": 0}, "on_each_pair's_order": {"agree": 1, "disagree": 0}, "mean_difference": -0.1, "mean_absolute_difference_as_percent_of_the_mean_size": 17.9, "mean_absolute_difference_in_changes_between_members_as_percent_of_their_mean_size": 17.9}, "LDA against r²SCAN+rVV10": {"on_each_member's_sign": {"agree": 2, "disagree": 0}, "on_each_pair's_order": {"agree": 1, "disagree": 0}, "mean_difference": -0.15, "mean_absolute_difference_as_percent_of_the_mean_size": 26.8, "mean_absolute_difference_in_changes_between_members_as_percent_of_their_mean_size": 26.8}, "RPBE against r²SCAN+rVV10": {"on_each_member's_sign": {"agree": 2, "disagree": 0}, "on_each_pair's_order": {"agree": 1, "disagree": 0}, "mean_difference": -0.075, "mean_absolute_difference_as_percent_of_the_mean_size": 15.2, "mean_absolute_difference_in_changes_between_members_as_percent_of_their_mean_size": 15.2}, "TASK against r²SCAN+rVV10": {"on_each_member's_sign": {"agree": 2, "disagree": 0}, "on_each_pair's_order": {"agree": 1, "disagree": 0}, "mean_difference": 0.085, "mean_absolute_difference_as_percent_of_the_mean_size": 15.2, "mean_absolute_difference_in_changes_between_members_as_percent_of_their_mean_size": 15.2}}}, {"quantity": "the electron barrier at the top electrode, with the polarisation pointing away from it, with HSE06's band edges, in eV", "methods_and_checks": ["Each is a shorted, periodic stack at 0 K, relaxed in r²SCAN+rVV10 in VASP from one domain, with interfaces that the learned potential PET-MAD proposed. The other methods are single points on that structure. The electrodes are strained onto the film, by amounts and in cells that can differ between members. An alloy is one ordered arrangement. A stack with an electrode of pure Fe, Co or Ni has collinear spin, and any other has no spin, even if it's magnetic. A barrier is the distance from the Fermi level to the film's band edge, extrapolated to its outermost cations along the straight line of the electrostatic potential at its middle's atoms, whose slope is the field. In a polar (001) fluorite that line is fitted with a tail from each face, which falls to 31% a plane, so its field is the one that the middle would have without the faces' distortions. The values with HSE06's edges are r²SCAN+rVV10's, moved by HSE06's shift of the edge in the film's bulk, so for one bulk their changes are r²SCAN+rVV10's own. These ideal interfaces miss our marks against measured ones, which are rough, oxidised and full of defects. Our 52 barriers with HSE06's edges are a mean of 0.6 eV (28%) off, counting three that we couldn't calculate as wholly wrong, and their changes between electrodes 0.47 eV (94%), with 71% of signs right. In GaN the Fermi level always came out too near the valence band, by up to 1.2 eV. In our own tests, HSE06 in the whole stack differed from its edges alone by a mean of 0.15 eV, and by up to 0.7 (25%). An electrode twice as thick moved two stacks' barriers by up to 0.07 eV (3%), and Quantum ESPRESSO matched VASP's PBEsol barriers to a mean of 0.01 eV (under 1%). Faces of nearly the same energy can have very different barriers, and the search can miss a lower one. Between HfO₂, Hf₀.₅Zr₀.₅O₂ and ZrO₂ on one electrode, beyond the usual shift between those films, 30% of the barriers differed by over 0.25 eV (14% of their mean), and the worst by 2.5 eV, which can reverse the change on switching. So such a difference may come from the face that was found, and not from the film or electrode."], "members": [{"member": "ending in BaO", "note": "It has doubts on the k-mesh. ", "HSE06's edges on r²SCAN+rVV10's line-up": 0.1}, {"member": "ending in TiO₂", "note": "It has doubts on the k-mesh. ", "HSE06's edges on r²SCAN+rVV10's line-up": 0.8}]}, {"quantity": "the electron barrier at the top electrode, with the polarisation pointing away from it, in eV", "methods_and_checks": ["Each is a shorted, periodic stack at 0 K, relaxed in r²SCAN+rVV10 in VASP from one domain, with interfaces that the learned potential PET-MAD proposed. The other methods are single points on that structure. The electrodes are strained onto the film, by amounts and in cells that can differ between members. An alloy is one ordered arrangement. A stack with an electrode of pure Fe, Co or Ni has collinear spin, and any other has no spin, even if it's magnetic. A barrier is the distance from the Fermi level to the film's band edge, extrapolated to its outermost cations along the straight line of the electrostatic potential at its middle's atoms, whose slope is the field. In a polar (001) fluorite that line is fitted with a tail from each face, which falls to 31% a plane, so its field is the one that the middle would have without the faces' distortions. These ideal interfaces miss our marks against measured ones, which are rough, oxidised and full of defects. Our 52 barriers with HSE06's edges are a mean of 0.6 eV (28%) off, counting three that we couldn't calculate as wholly wrong, and their changes between electrodes 0.47 eV (94%), with 71% of signs right. In GaN the Fermi level always came out too near the valence band, by up to 1.2 eV. In our own tests, HSE06 in the whole stack differed from its edges alone by a mean of 0.15 eV, and by up to 0.7 (25%). An electrode twice as thick moved two stacks' barriers by up to 0.07 eV (3%), and Quantum ESPRESSO matched VASP's PBEsol barriers to a mean of 0.01 eV (under 1%). Faces of nearly the same energy can have very different barriers, and the search can miss a lower one. Between HfO₂, Hf₀.₅Zr₀.₅O₂ and ZrO₂ on one electrode, beyond the usual shift between those films, 30% of the barriers differed by over 0.25 eV (14% of their mean), and the worst by 2.5 eV, which can reverse the change on switching. So such a difference may come from the face that was found, and not from the film or electrode."], "members": [{"member": "ending in BaO", "note": "It has doubts on the k-mesh. ", "r²SCAN+rVV10": -0.29, "PBEsol": -0.3, "LDA": -0.29, "RPBE": -0.28, "TASK": -0.28}, {"member": "ending in TiO₂", "note": "It has doubts on the k-mesh. ", "r²SCAN+rVV10": 0.41, "PBEsol": 0.29, "LDA": 0.28, "RPBE": 0.33, "TASK": 0.53}], "agreement": {"all methods": {"on_each_member's_sign": {"agree": 2, "disagree": 0}, "on_each_pair's_order": {"agree": 1, "disagree": 0}}, "PBEsol against r²SCAN+rVV10": {"on_each_member's_sign": {"agree": 2, "disagree": 0}, "on_each_pair's_order": {"agree": 1, "disagree": 0}, "mean_difference": -0.065, "mean_absolute_difference_as_percent_of_the_mean_size": 18.6, "mean_absolute_difference_in_changes_between_members_as_percent_of_their_mean_size": 15.7}, "LDA against r²SCAN+rVV10": {"on_each_member's_sign": {"agree": 2, "disagree": 0}, "on_each_pair's_order": {"agree": 1, "disagree": 0}, "mean_difference": -0.065, "mean_absolute_difference_as_percent_of_the_mean_size": 18.6, "mean_absolute_difference_in_changes_between_members_as_percent_of_their_mean_size": 18.6}, "RPBE against r²SCAN+rVV10": {"on_each_member's_sign": {"agree": 2, "disagree": 0}, "on_each_pair's_order": {"agree": 1, "disagree": 0}, "mean_difference": -0.035, "mean_absolute_difference_as_percent_of_the_mean_size": 12.9, "mean_absolute_difference_in_changes_between_members_as_percent_of_their_mean_size": 12.9}, "TASK against r²SCAN+rVV10": {"on_each_member's_sign": {"agree": 2, "disagree": 0}, "on_each_pair's_order": {"agree": 1, "disagree": 0}, "mean_difference": 0.065, "mean_absolute_difference_as_percent_of_the_mean_size": 18.6, "mean_absolute_difference_in_changes_between_members_as_percent_of_their_mean_size": 15.7}}}, {"quantity": "the upward polarisation in the film's middle, as a share of the bulk's at the same strain, after relaxing from the upward state", "methods_and_checks": ["Each is a shorted, periodic stack at 0 K, relaxed in r²SCAN+rVV10 in VASP from one domain, with interfaces that the learned potential PET-MAD proposed. The other methods are single points on that structure. The electrodes are strained onto the film, by amounts and in cells that can differ between members. An alloy is one ordered arrangement. A stack with an electrode of pure Fe, Co or Ni has collinear spin, and any other has no spin, even if it's magnetic. The barriers' changes on switching also miss our mark. Eight are a mean of 0.7 eV (130%) from measured ones, which is worse than guessing no change. SrRuO₃'s screening length on BaTiO₃ is 2.1 and 3.4 times two measured ones. An electrode twice as thick moved two stacks' changes by 0.05 eV (14 and 10%). Faces of nearly the same energy can have very different barriers, and the search can miss a lower one. Between HfO₂, Hf₀.₅Zr₀.₅O₂ and ZrO₂ on one electrode, beyond the usual shift between those films, 30% of the barriers differed by over 0.25 eV (14% of their mean), and the worst by 2.5 eV, which can reverse the change on switching. So such a difference may come from the face that was found, and not from the film or electrode."], "members": [{"member": "ending in BaO", "note": "It has doubts on the k-mesh. ", "r²SCAN+rVV10": 1.23}, {"member": "ending in TiO₂", "note": "It has doubts on the k-mesh. "}]}, {"quantity": "the top electrode's electron barrier with the polarisation pointing away from it, less that with it pointing towards it, in eV", "methods_and_checks": ["Each is a shorted, periodic stack at 0 K, relaxed in r²SCAN+rVV10 in VASP from one domain, with interfaces that the learned potential PET-MAD proposed. The other methods are single points on that structure. The electrodes are strained onto the film, by amounts and in cells that can differ between members. An alloy is one ordered arrangement. A stack with an electrode of pure Fe, Co or Ni has collinear spin, and any other has no spin, even if it's magnetic. A barrier is the distance from the Fermi level to the film's band edge, extrapolated to its outermost cations along the straight line of the electrostatic potential at its middle's atoms, whose slope is the field. In a polar (001) fluorite that line is fitted with a tail from each face, which falls to 31% a plane, so its field is the one that the middle would have without the faces' distortions. A cubic electrode on a perovskite starts from one registry in both polarities, and otherwise each polarity has its own lowest interfaces. A change in their bonding can outweigh the imperfect screening, and reverse the sign. The barriers' changes on switching also miss our mark. Eight are a mean of 0.7 eV (130%) from measured ones, which is worse than guessing no change. SrRuO₃'s screening length on BaTiO₃ is 2.1 and 3.4 times two measured ones. An electrode twice as thick moved two stacks' changes by 0.05 eV (14 and 10%). Faces of nearly the same energy can have very different barriers, and the search can miss a lower one. Between HfO₂, Hf₀.₅Zr₀.₅O₂ and ZrO₂ on one electrode, beyond the usual shift between those films, 30% of the barriers differed by over 0.25 eV (14% of their mean), and the worst by 2.5 eV, which can reverse the change on switching. So such a difference may come from the face that was found, and not from the film or electrode."]}, {"quantity": "the top electrode's effective screening length, in Å", "methods_and_checks": ["Each is a shorted, periodic stack at 0 K, relaxed in r²SCAN+rVV10 in VASP from one domain, with interfaces that the learned potential PET-MAD proposed. The other methods are single points on that structure. The electrodes are strained onto the film, by amounts and in cells that can differ between members. An alloy is one ordered arrangement. A stack with an electrode of pure Fe, Co or Ni has collinear spin, and any other has no spin, even if it's magnetic. A barrier is the distance from the Fermi level to the film's band edge, extrapolated to its outermost cations along the straight line of the electrostatic potential at its middle's atoms, whose slope is the field. In a polar (001) fluorite that line is fitted with a tail from each face, which falls to 31% a plane, so its field is the one that the middle would have without the faces' distortions. The effective screening length is ε₀ times the barrier's change on switching, over the displacement field's. A cubic electrode on a perovskite starts from one registry in both polarities, and otherwise each polarity has its own lowest interfaces. A change in their bonding can outweigh the imperfect screening, and reverse the sign. The barriers' changes on switching also miss our mark. Eight are a mean of 0.7 eV (130%) from measured ones, which is worse than guessing no change. SrRuO₃'s screening length on BaTiO₃ is 2.1 and 3.4 times two measured ones. An electrode twice as thick moved two stacks' changes by 0.05 eV (14 and 10%). Faces of nearly the same energy can have very different barriers, and the search can miss a lower one. Between HfO₂, Hf₀.₅Zr₀.₅O₂ and ZrO₂ on one electrode, beyond the usual shift between those films, 30% of the barriers differed by over 0.25 eV (14% of their mean), and the worst by 2.5 eV, which can reverse the change on switching. So such a difference may come from the face that was found, and not from the film or electrode."]}, {"quantity": "the field along the polarisation, in MV/cm", "methods_and_checks": ["Each is a shorted, periodic stack at 0 K, relaxed in r²SCAN+rVV10 in VASP from one domain, with interfaces that the learned potential PET-MAD proposed. The other methods are single points on that structure. The electrodes are strained onto the film, by amounts and in cells that can differ between members. An alloy is one ordered arrangement. A stack with an electrode of pure Fe, Co or Ni has collinear spin, and any other has no spin, even if it's magnetic. A barrier is the distance from the Fermi level to the film's band edge, extrapolated to its outermost cations along the straight line of the electrostatic potential at its middle's atoms, whose slope is the field. In a polar (001) fluorite that line is fitted with a tail from each face, which falls to 31% a plane, so its field is the one that the middle would have without the faces' distortions. A cubic electrode on a perovskite starts from one registry in both polarities, and otherwise each polarity has its own lowest interfaces. A change in their bonding can outweigh the imperfect screening, and reverse the sign. The barriers' changes on switching also miss our mark. Eight are a mean of 0.7 eV (130%) from measured ones, which is worse than guessing no change. SrRuO₃'s screening length on BaTiO₃ is 2.1 and 3.4 times two measured ones. An electrode twice as thick moved two stacks' changes by 0.05 eV (14 and 10%). Faces of nearly the same energy can have very different barriers, and the search can miss a lower one. Between HfO₂, Hf₀.₅Zr₀.₅O₂ and ZrO₂ on one electrode, beyond the usual shift between those films, 30% of the barriers differed by over 0.25 eV (14% of their mean), and the worst by 2.5 eV, which can reverse the change on switching. So such a difference may come from the face that was found, and not from the film or electrode."]}]}